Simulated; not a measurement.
{"formula": "Ba4PtSi3", "space_group": "Pmm2", "property": "relaxed structure and formation energy", "method": {"name": "r²SCAN", "program": "dft", "known_error": "On alloys and other crystals with few anions or none in our tests, it missed measured formation enthalpies by 0.05 eV per atom and volumes by 1.5% on average. Its competing phases and elements may have used any of our builds. Put on one zero, their energies agreed within 0.13 meV per atom in nine of ten, but about one magnetic run in fifty ended in another state."}, "notes": ["A learned potential took the relaxation's first steps, and DFT finished it. No distortion of lower symmetry was looked for, except any that an order of spins or orbitals brings, so the crystal may be unstable against one.", "The values with spin–orbit coupling rest on a further run, with no atom moved. All the others leave it out.", "The hull is built from a list of measured and predicted phases of these elements, in the same method. Most of those were relaxed by a learned potential and then loosely by DFT, which in a few left the potential's cell as it was.", "In our tests the cohesive energies of 22 transition metals missed by 0.4 eV per atom on average, and a compound carries its elements' errors in proportion.", "The states at the Fermi level are averaged over about 0.1 eV.", "A label such as Ba1 counts that element's sites, in the structure's order.", "The formation energy is relative to bcc Ba, fcc Pt and diamond Si.", "Our list of phases has no other structure of this formula, so none was compared."], "values": {"formation_energy_eV_per_atom": -0.616, "energy_above_hull_meV_per_atom": 91, "cohesive_energy_eV_per_atom": 4.1, "band_gap_eV": 0.0, "states_at_fermi_level_per_eV_per_atom": 0.48, "unenhanced_sommerfeld_coefficient_mJ_per_K2_per_mol_of_atoms": 1.14, "density_g_per_cm3": 5.43, "volume_Å3_per_atom": 31.7, "magnetic_order": "none", "formation_energy_with_spin_orbit_eV_per_atom": -0.61, "band_gap_with_spin_orbit_eV": 0.0, "states_at_fermi_level_with_spin_orbit_per_eV_per_atom": 0.49, "dimensions_of_bonding": 3, "is_polar": true, "nearest_neighbours_Å": {"Pt–Si": 2.38, "Si–Si": 2.53, "Ba–Si": 3.33, "Ba–Pt": 3.35}, "neighbours": {"Ba1": "6 Si at 3.47 Å, 1 Pt at 3.59 Å and 8 Ba (2 at 3.98, 4 at 4.13 and 2 at 4.28 Å)", "Ba2": "2 Pt at 3.35 Å, 5 Si (4 at 3.51 and 1 at 3.54 Å) and 8 Ba (2 at 3.95, 4 at 4.19 and 2 at 4.28 Å)", "Ba3": "7 Si (2 at 3.45, 4 at 3.46 and 1 at 3.72 Å) and 8 Ba (2 at 3.98, 4 at 4.19 and 2 at 4.28 Å)", "Ba4": "3 Si (2 at 3.33 and 1 at 3.49 Å), 4 Pt at 3.50 Å and 8 Ba (2 at 3.95, 4 at 4.13 and 2 at 4.28 Å)", "Pt": "2 Si at 2.38 Å (128° apart) and 7 Ba (2 at 3.35, 4 at 3.50 and 1 at 3.59 Å)", "Si1 and Si3": "2 Si at 2.53 Å (115° apart) and 7 Ba at 3.45 to 3.54 Å", "Si2": "2 Pt at 2.38 Å (128° apart) and 7 Ba (2 at 3.33, 4 at 3.51 and 1 at 3.72 Å)"}, "lowest_mixture_of_other_formulas": [{"formula": "Ba3Si2", "space_group": "P4_32_12", "share_of_atoms": 0.625, "formation_energy_eV_per_atom": -0.484, "structure_is_by_analogy": true}, {"formula": "BaPtSi", "space_group": "P2_13", "share_of_atoms": 0.375, "formation_energy_eV_per_atom": -1.078, "structure_is_from": "the Materials Project"}], "energy_above_that_mixture_meV_per_atom": 91}, "structure": {"cell": {"a": 4.28, "b": 5.059, "c": 11.71}, "sites": [["Ba", "1a", 0, 0, 0], ["Ba", "1b", 0, 0.5, 0.4944], ["Ba", "1c", 0.5, 0, 0.7132], ["Ba", "1d", 0.5, 0.5, 0.2106], ["Pt", "1a", 0, 0, 0.3068], ["Si", "1b", 0, 0.5, 0.797], ["Si", "1c", 0.5, 0, 0.396], ["Si", "1d", 0.5, 0.5, 0.9129]], "relaxed_in": "r²SCAN", "before_relaxation": {"source": "a calculated one from the Alexandria database", "space_group": "Pmm2", "cell": {"a": 4.329, "b": 5.052, "c": 11.775}, "sites": [["Ba", "1a", 0, 0, 0], ["Ba", "1b", 0, 0.5, 0.4953], ["Ba", "1c", 0.5, 0, 0.7138], ["Ba", "1d", 0.5, 0.5, 0.2106], ["Pt", "1a", 0, 0, 0.3099], ["Si", "1b", 0, 0.5, 0.7978], ["Si", "1c", 0.5, 0, 0.3957], ["Si", "1d", 0.5, 0.5, 0.9137]]}}, "notes_on_the_results": {"notes": ["No moments survive from a start with parallel spins."]}, "run_times": {"relaxation_and_ground_state": ["The learned potential PET-MAD, first guess at the structure, which DFT may not use (8 atoms): 14 s on 4 vCPUs (AMD EPYC).", "r²SCAN single point, 4 runs (8 atoms): from 9 s (120 k-points, light settings) to 18 s (336 k-points) on 4 vCPUs (AMD EPYC), summing to 60 s.", "r²SCAN relaxation (8 atoms, 168 k-points, 6 steps): 12 s on 16 vCPUs (AMD EPYC).", "r²SCAN single point with band energies (8 atoms, 168 k-points, bands at 177 k-points): 11 s on 16 vCPUs (AMD EPYC).", "r²SCAN single point with density of states (8 atoms, 108 k-points, 864-point k-mesh for the density of states): 11 s on 16 vCPUs (AMD EPYC).", "r²SCAN+SOC single point with density of states (8 atoms, 108 k-points, 864-point k-mesh for the density of states): 39 s on 16 vCPUs (AMD EPYC).", "Together these used 24 vCPU-minutes."]}}